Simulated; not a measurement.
{"formula": "Rb2Mn(SO4)F3", "space_group": "P2_1/c", "property": "refractive index and optical absorption", "method": {"name": "r²SCAN+U by independent particles, moved to HSE06's gap, without excitons, local fields, phonons or spin–orbit coupling", "program": "dft", "known_error": "We have no test on magnets, and in our tests on 54 other crystals with direct gaps over 1.2 eV, it missed the refractive index measured below the gap by 3% on average."}, "notes": ["In a magnet one shift for all transitions is crude, and those within an ion's own shell, which colour many such crystals, are missing.", "The onsets share the error of HSE06's gap. In our tests on 44 magnetic insulators of 3d metals, HSE06 missed the measured gap, mostly an edge of absorption, by 0.7 eV on average, and was usually too wide.", "Coordinates of k are in the reciprocal axes of the conventional cell.", "The remaining notes are on the crystal's structure and ground state.", "In our tests on oxides, the gap in r²SCAN with a U missed measured ones by 0.5 eV on average, and was about as often too wide as too narrow.", "r²SCAN+U can choose the wrong magnetic order, or give one to a crystal that really has none."], "caution": "Some of these results are doubtful; see the notes after them.", "structure": {"cell": {"a": 7.322, "b": 11.139, "c": 8.813, "beta": 92.64}, "sites": [["Rb", "4e", 0.1967, 0.19, 0.3267], ["Rb", "4e", 0.2961, 0.6897, 0.8222], ["Mn", "2a", 0, 0, 0], ["Mn", "2b", 0.5, 0, 0], ["S", "4e", 0.2502, 0.0013, 0.6957], ["O", "4e", 0.106, 0.0561, 0.788], ["O", "4e", 0.175, 0.5971, 0.103], ["O", "4e", 0.3353, 0.0953, 0.6076], ["O", "4e", 0.394, 0.5552, 0.3043], ["F", "4e", 0.0274, 0.6587, 0.455], ["F", "4e", 0.239, 0.0036, 0.1011], ["F", "4e", 0.4793, 0.1583, 0.9448]], "relaxed_in": "r²SCAN+U (U = 1.7 eV on Mn)", "starting_structure": "a measured one from the Crystallography Open Database"}, "values": {"refractive_index_at_long_wavelengths": 1.54, "electronic_permittivity": 2.38, "refractive_index_at_589_nm": 1.56, "refractive_index_at_589_nm_by_polarisation": {"at 30° from a": 1.52, "along b": 1.57, "at 32° from c": 1.59}, "birefringence_at_long_wavelengths": 0.057, "birefringence_at_589_nm": 0.068, "abbe_number": 46, "onset_of_direct_absorption_at_1_per_μm_eV": 4.43, "onset_above_band_gap_eV": 0.83, "onset_of_direct_absorption_at_10_per_μm_eV": 4.59, "direct_absorption_at_589_nm_per_μm": 0, "efficiency_of_an_ideal_solar_cell_0.5_μm_thick_by_direct_absorption_percent": 0.2}, "ground_state": {"method": "r²SCAN+U", "program": "dft", "energy_above_hull_meV_per_atom": 0, "magnetic_order": "antiferromagnetic"}, "notes_on_the_results": {"notes": ["Every transition is moved up by 1.63 eV, which makes the least direct gap 3.65 eV, as in HSE06. The band gap in HSE06 is 3.60 eV, and without phonons nothing is absorbed between the two.", "The transition across r²SCAN+U's least direct gap, at the zone-boundary point k = (0.5, 0.5, 0), is forbidden or nearly so: its Kane energy 2|p|²/m is under 0.01 eV. No transition at that point up to 3.0 eV higher has a mean Kane energy of 1 eV.", "Direct absorption that is under 1 per μm, but can still matter in a thick piece, begins at the least direct gap of 3.65 eV.", "Some polarisation reaches 1 per μm at 3.67 eV, but from 3.76 to 4.42 eV none does, and only at 4.66 eV do they all. The first polarisation lies nearly perpendicular to the bc plane and the last at 30° from a, 38° apart. In between, the strongest absorption falls back to 0.00 per μm, at 3.90 eV.", "Up to 11 eV, the mean ε₂, smoothed by 0.1 eV, has 7 peaks, of which the lowest in energy and the most prominent are 0.70 at 4.6 eV, 0.71 at 6.6 eV, 1.3 at 7.4 eV and 0.94 at 8.8 eV.", "A weaker band lies below the main absorption, and the onset at 1 per μm may be either's."]}, "run_times": {"this_property": ["HSE06 single point with band energies (44 atoms, 12 k-points, bands at 6 k-points, spin-polarised): 67 s on 32 vCPUs (AMD EPYC).", "r²SCAN+U single point with independent-particle optics (44 atoms, 60 k-points, 334 bands, k·p interpolation between the k-points, spin-polarised): 4.2 min on 16 vCPUs (AMD EPYC).", "r²SCAN+U single point with independent-particle optics (44 atoms, 60 k-points, 1 k-point for the optics, 85 empty bands, spin-polarised): 3.2 min on 16 vCPUs (AMD EPYC).", "Together these used 2.6 vCPU-hours."]}}